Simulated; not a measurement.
{"formula": "Ag3Ga", "space_group": "P-6m2", "property": "plasma frequency and Fermi velocity", "method": {"name": "r²SCAN", "program": "The DFT code and BoltzTraP2 26.3.1", "known_error": "In our tests on 28 metals, its plasma frequencies missed the measured ones by 13% in the median and were mostly too high, most of all in the magnets Fe and FeSn, at 1.7 and 2.6 times the measured."}, "notes": ["BoltzTraP2 interpolated the bands from 1472 irreducible k-points. The sums over the Fermi surface are at 300 K, without spin–orbit coupling. The plasma frequency is Drude's, unscreened. All electrons are taken to have one mean free path λ, which isn't calculated. Correlations that make electrons heavier are left out."], "caution": "The crystal's structure or ground state is in some doubt; see the notes after the results.", "structure": {"cell": {"a": 2.93, "c": 9.162}, "sites": [["Ag", "1a", 0, 0, 0], ["Ag", "2h", "1/3", "2/3", 0.2579], ["Ga", "1b", 0, 0, 0.5]], "relaxed_in": "r²SCAN", "starting_structure": "a calculated one from the Materials Project"}, "values": {"plasma_frequency_eV": 7.37, "rms_fermi_velocity_1e5_m_per_s": 11.9, "resistivity_times_mean_free_path_1e-16_ohm_m2": 11.5, "lowest_plasma_frequency_eV": 7.14, "highest_plasma_frequency_eV": 7.8, "resistivity_times_mean_free_path_along_best_axis_1e-16_ohm_m2": 11.3, "resistivity_times_mean_free_path_along_worst_axis_1e-16_ohm_m2": 11.8}, "ground_state": {"method": "r²SCAN", "program": "dft", "energy_above_hull_meV_per_atom": 23, "magnetic_order": "none"}, "notes_on_the_results": {"notes": ["The plasma frequency is 7.14 eV in the ab plane and 7.80 along c, with a root mean square of 7.37. On their own k-mesh, these sums have 0.25 states per eV and atom at the Fermi level.", "The resistivity times λ is 11.3 × 10⁻¹⁶ Ω m² in the ab plane and 11.8 along c, with a harmonic mean of 11.5.", "The remaining notes are on the crystal's structure and ground state.", "Another structure of this formula, one built by analogy with a form of Ag₃Al, in space group R3, lies 23 meV per atom below the crystal."]}, "run_times": {"this_property": ["r²SCAN single point with band energies, 6 runs (4 atoms, 845 k-points): from 10 s to 37 s (both of those: bands at 320 k-points) on 4 vCPUs, summing to 2.6 min.", "r²SCAN single point with band energies (4 atoms, 845 k-points, bands at 1,472 k-points): 11 s on 16 vCPUs (Intel Xeon).", "BoltzTraP2, band interpolation and Boltzmann transport, 4 runs (4 atoms, 3 bands): from 6 s (90 irreducible k-points) to 18 s (1,472 irreducible k-points) on 4 vCPUs (AMD EPYC), summing to 39 s.", "Together these used 16 vCPU-minutes."]}}